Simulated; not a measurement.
{"formula": "Rb2NaEuCl6", "space_group": "Fm-3m", "property": "refractive index and optical absorption", "method": {"name": "r²SCAN+rVV10 by independent particles, moved to HSE06's gap, without excitons, local fields, phonons or spin–orbit coupling", "program": "dft", "known_error": "We have no test on magnets, and in our tests on 54 other crystals with direct gaps over 1.2 eV, it missed the refractive index measured below the gap by 3% on average."}, "notes": ["Spin–orbit coupling, which is left out, splits a partly filled f shell, and may change the gap and this spectrum markedly.", "The onsets share the error of HSE06's gap. We have no test on trivalent europium, whose empty 4f level may set the gap, and in our tests on three chalcogenides of divalent europium, whose gaps start from 4f levels, HSE06 was 1 to 1.5 eV narrower than the measured gap.", "The remaining notes are on the crystal's structure and ground state.", "r²SCAN puts Eu's filled 4f levels too high, which narrows the gap of a compound of divalent Eu or closes it, and its volume can be 5% too small. It also binds trivalent Eu too weakly, by about 0.6 eV for each Eu atom beyond its usual error, in our test against measurement.", "Beside the open 4f shell of trivalent Ce, Eu or Yb, the gap in r²SCAN+rVV10 usually opens at the 4f levels, and was 4 to 8 times too narrow in our tests on five oxides.", "r²SCAN+rVV10 can choose the wrong magnetic order, or give one to a crystal that really has none."], "caution": "Some of these results are doubtful; see the notes after them.", "values": {"refractive_index_at_long_wavelengths": 1.64, "electronic_permittivity": 2.68, "refractive_index_at_589_nm": 1.69, "abbe_number": null, "onset_of_direct_absorption_at_1_per_μm_eV": 2.67, "onset_above_band_gap_eV": 0.09, "onset_of_direct_absorption_at_10_per_μm_eV": 2.94, "direct_absorption_at_589_nm_per_μm": 0, "efficiency_of_an_ideal_solar_cell_0.5_μm_thick_by_direct_absorption_percent": 8.8}, "structure": {"cell": {"a": 10.631}, "sites": [["Rb", "8c", 0.25, 0.25, 0.25], ["Na", "4a", 0, 0, 0], ["Eu", "4b", 0.5, 0.5, 0.5], ["Cl", "24e", 0.2503, 0, 0]], "relaxed_in": "r²SCAN+rVV10", "starting_structure": "a calculated one from the Materials Project"}, "ground_state": {"method": "r²SCAN+rVV10", "program": "dft", "energy_above_hull_meV_per_atom": 40, "magnetic_order": "ferromagnetic", "kind_of_order_is_decided_in_this_method": false}, "notes_on_the_results": {"notes": ["Every transition is moved up by 2.11 eV, which makes the least direct gap 2.64 eV, as in HSE06. The band gap in HSE06 is 2.57 eV, and without phonons nothing is absorbed between the two.", "The transition across r²SCAN+rVV10's least direct gap, at L, is forbidden or nearly so: its Kane energy 2|p|²/m is under 0.01 eV. No transition at that point up to 3.0 eV higher has a mean Kane energy of 1 eV.", "The polarisations' onsets lie close together: their spread, from where one reaches 1 per μm to where all do, is 0.05 eV.", "Up to 10 eV, the mean ε₂, smoothed by 0.1 eV, has peaks of 0.76 at 2.9 eV, 0.46 at 3.7 eV, 0.41 at 4.3 eV and 2.8 at 9.2 eV.", "The mean index rises by 0.0888 from 656 to 486 nm, for an Abbe number of 7.7, which doesn't count, since the crystal absorbs at or near those wavelengths.", "The mean indices, the absorption, its onsets and the efficiency are from n and k averaged over the three principal polarisations, whose permittivities are the eigenvalues of the complex tensor. The electronic permittivity is the mean of those eigenvalues in the static limit, and so needn't be the mean index squared.", "Sunlight (AM1.5G) offers 5.4 mA/cm² above the band gap of 2.57 eV, of which a film 500 nm thick on a mirror, with no reflection at its front, absorbs 4.2 by direct transitions. With only the radiative loss of a perfect absorber with that gap, a film's efficiency would be 8.8%. That is as uncertain as the absorption near the edge.", "The shift exceeds the gap that it corrects, so the strength of the absorption near the edge is uncertain. Where that absorption is strong, the index is uncertain too, even at long wavelengths. In a magnet one shift for all transitions is crude, and those within an ion's own shell, which colour many such crystals, are missing. Its magnetic order, with its orbitals, has less symmetry than the given structure, and so adds to any difference between polarisations. Domains, or warmth, would average that part out. r²SCAN+rVV10 misplaces the f levels of Eu, so the transitions from or to them are unreliable.", "The order of its orbitals, or a slight distortion, splits polarisations that the given structure makes alike, so the spread of the onsets is unsure, and the birefringence may owe something to that order.", "The remaining notes are on the crystal's structure and ground state.", "Its Eu has a moment of about 6 μB, which marks it as trivalent, or nearly so. The real trivalent ion has no moment in its ground state, since its orbital moment, which is left out here, cancels its spin. r²SCAN+rVV10 also puts its one empty majority-spin 4f level at or just above the Fermi level, which closes any real gap or makes it far too narrow.", "The magnetic order is undecided, since the lowest states are too close to rank with confidence. The spins lie 7.5 Å or more apart and hardly couple, so they would be paramagnetic at all but the lowest temperatures.", "A distortion to a lower symmetry strains the crystal by up to 1.2% and shifts atoms by up to 0.04 Å, which is averaged out in the structure that is given."]}, "run_times": {"this_property": ["HSE06 single point with band energies (10 atoms, 3×3×3 k-mesh, bands at 3 k-points, spin-polarised): 33 s on 16 vCPUs (Intel Xeon).", "r²SCAN+rVV10 single point with independent-particle optics (10 atoms, 5×5×5 k-mesh, 111 bands, k·p interpolation between the k-points, spin-polarised): 84 s on 4 vCPUs (Intel Xeon).", "r²SCAN+rVV10 single point with independent-particle optics (10 atoms, 5×5×5 k-mesh, 1 k-point for the optics, 29 empty bands, spin-polarised): 2.3 min on 4 vCPUs (Intel Xeon).", "Together these used 24 vCPU-minutes."]}}